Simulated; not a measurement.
{"formula": "Sr2YScSe4", "space_group": "P2/m", "property": "optical response and colour of a metal", "method": {"name": "r²SCAN+rVV10", "program": "dft", "known_error": "In our tests on 21 metals, its reflectance near 633 nm missed the measured one by 4 percentage points in the median, but by 19 to 28 in copper, TiN and AuAl₂, and in an earlier test by 38 in VN."}, "notes": ["The spectrum is that of independent particles, without local fields or spin–orbit coupling. The free electrons' damping isn't calculated, but taken as 0.1 eV. The transitions between bands are smeared by 0.1 eV, and their lifetimes, which would smooth peaks and dips, are left out.", "A reflectance is a flat surface's at normal incidence, and the colour is that of its mirror reflection in daylight. They and ε are means over polarisations. The film is free-standing and has that mean ε, and the sunlight is AM1.5G. The sphere is far smaller than the wavelength, and a value for a range is a mean over photon energy. The dip is the lowest clear local minimum from 390 to 750 nm, and its place is only rough.", "The lowest plasmon is taken as the first energy at which ε₁ rises through zero with an ε₂ under 2, or under 5 if that zero is sharp. The strongest peak of energy loss can lie far higher."], "structure": {"cell": {"a": 7.147, "b": 4.125, "c": 7.319, "beta": 109.04}, "sites": [["Sr", "1a", 0, 0, 0], ["Sr", "1e", 0.5, 0.5, 0], ["Y", "1f", 0, 0.5, 0.5], ["Sc", "1g", 0.5, 0, 0.5], ["Se", "2m", 0.2491, 0, 0.7271], ["Se", "2n", 0.266, 0.5, 0.2776]], "relaxed_in": "r²SCAN+rVV10", "starting_structure": "a calculated one from the Alexandria database"}, "values": {"unscreened_plasma_energy_of_free_electrons_eV": 3.85, "least_unscreened_plasma_energy_over_polarisations_eV": 3.27, "polarisation_of_plasmon_and_onset": "in the direction in which the crystal conducts best", "lowest_plasmon_eV": 1.92, "interband_onset_eV": null, "width_of_clear_window_above_plasmon_eV": 0.0, "reflectance_percent": {"450 nm": 10, "550 nm": 6, "633 nm": 17, "650 nm": 21}, "permittivity_at_633_nm": {"ε1": 0.19, "ε2": 1.9}, "dip_in_reflectance": {"wavelength_nm": 540, "reflectance_percent": 6}, "interband_ε2": {"0.5 eV": 2.7, "0.75 eV": 1.9, "1 eV": 7.4, "1.25 eV": 4.7, "1.5 eV": 3.0, "2 eV": 1.6, "3 eV": 0.56, "5 eV": 6.3}, "colour_CIELAB": {"L*": 34, "a*": 22, "b*": -7, "C*": 23}, "sunlight_absorbed_by_an_opaque_piece_percent": 60, "daylight_through_a_10_nm_film_percent": 87, "width_of_hyperbolic_range_eV": 0.0, "absorption_of_a_small_sphere_in_water_um2_per_um3": {"400 to 700 nm": 11, "700 to 1350 nm": 28}, "mean_interband_ε2_from_800_to_2500_nm": 4.0}, "ground_state": {"method": "r²SCAN+rVV10", "program": "dft", "energy_above_hull_meV_per_atom": 57, "magnetic_order": "none"}, "notes_on_the_results": {"notes": ["The free electrons' plasma energy is 3.85 eV (4.2 along a, 4.1 along b and 3.3 perpendicular to the ab plane). The plasmon is given for light polarised in the direction in which the crystal conducts best. With the transitions between bands, the lowest plasmon lies at 1.92 eV, where that polarisation's ε₁ rises through zero and ε₂, with the free electrons' part, is 1.5.", "Up to 8 eV, the mean ε₂ of the transitions between bands has local peaks of 7.5 at 1.0 eV and 7.3 at 6.0 eV. For light polarised in the direction in which the crystal conducts best, the ε₂ of the transitions between bands is already over 1 at 0.3 eV, the lowest energy that is looked at, so no onset is given. But it falls under 1 higher up. Counting only energies below 5 eV, it stays there longest from 2.07 eV, and that stretch ends at 3.29 eV. It is over 1 at the plasmon, so no clear window, in which it would stay under 1, opens there.", "At 633 nm, depending on the polarisation, the reflectance runs from 14 to 23%, a contrast of 9 points.", "Between 0.5 and 5 eV, a small sphere of it in water absorbs with its most prominent peak at 1.50 eV, where its cross-section for each volume is 52 μm² per μm³ and ε is −2.9 + 2.2i for the polarisation that absorbs most. The sphere's plasmon needs ε₁ near −3.5 and a small ε₂.", "From 7.14 eV to 7.84 eV, ε₁ is negative for one polarisation and positive for another, and that is the widest of several such stretches. But to count as hyperbolic it has to be larger in size than ε₂ in both, and no such range is 0.05 eV wide. Within that stretch it comes nearest at 7.32 eV, where ε is −0.66 + 6.6i at 7° from a and 0.77 + 7.3i nearly perpendicular to the ab plane."]}, "run_times": {"this_property": ["r²SCAN+rVV10 single point with independent-particle optics (8 atoms, 288 k-points, 72-point k-mesh for the optics, 131 bands, k·p interpolation between the k-points): 49 s on 16 vCPUs (AMD EPYC)."]}}